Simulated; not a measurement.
{"formula": "Ti3O3N2", "space_group": "Cm", "property": "point defect", "of": {"defect": "Al on Ti's site", "site": ["Ti", "2a", 0, 0, 0]}, "method": {"name": "DD-RSH-CAM supercell at one k-point, with the atoms held where r²SCAN left them after a search in PBEsol, and corrected for its size", "program": "VASP 6.6.1, with our DFT code for the band gap and the permittivities, and pydefect 0.10.1 for the correction", "known_error": "Four deep acceptors' levels were 0.4 to 1.2 eV deeper than measured."}, "notes": ["Only the nearest neighbours are listed, so longer bonds may be left out.", "The remaining notes are on the crystal's structure and ground state.", "The gap in r²SCAN is typically 20 to 30% too narrow, by our tests."], "caution": "Some of these results are doubtful; see the notes after them.", "values": {"host_band_gap_eV": 3.47, "stable_charges": [0, -1], "further_charges_may_be_stable": true, "transition_levels": [{"charges": "0/-1", "above_valence_band_eV": 1.02, "below_conduction_band_eV": 2.45}]}, "structure": {"cell": {"a": 9.812, "b": 3.777, "c": 9.899, "beta": 90.57}, "sites": [["Ti", "2a", 0, 0, 0], ["Ti", "2a", 0.0079, 0, 0.3932], ["Ti", "2a", 0.0652, 0, 0.6951], ["Ti", "2a", 0.675, 0, 0.1936], ["Ti", "2a", 0.7204, 0, 0.4966], ["Ti", "2a", 0.73, 0, 0.8882], ["O", "2a", 0.1121, 0, 0.1842], ["O", "2a", 0.5503, 0, 0.0184], ["O", "2a", 0.6155, 0, 0.6898], ["O", "2a", 0.8186, 0, 0.3256], ["O", "2a", 0.909, 0, 0.8215], ["O", "2a", 0.9099, 0, 0.559], ["N", "2a", 0.1694, 0, 0.8663], ["N", "2a", 0.1708, 0, 0.5209], ["N", "2a", 0.5591, 0, 0.3649], ["N", "2a", 0.8192, 0, 0.0599]], "relaxed_in": "r²SCAN", "starting_structure": "a calculated one from the Alexandria database"}, "ground_state": {"method": "r²SCAN", "program": "our DFT code", "energy_above_hull_meV_per_atom": 36, "magnetic_order": "none"}, "notes_on_the_results": {"notes": ["Charges from +1 to −1 were calculated, in a supercell of 80 atoms whose images lie 9.8 Å apart. There, at one mean-value k-point, away from Γ, VASP relaxed twelve defect structures with PBEsol, and then, with r²SCAN, the best at each charge that the defect held. A relaxation stops, often at its first step in the second functional, once it is predicted to gain under 4 meV more in the first or 8 meV in the second, and that gain is counted. One that runs out of steps may have up to 50 meV left. The size correction (after Kumagai and Oba) uses a static permittivity of 26 to 57 by axis. Of three sites it is on the one that is lowest at a charge of −1, by 0.06 and 0.36 eV in PBEsol. Its other charges were started only there, and on another site its levels may differ. Of the six sites that Ti has, only three were calculated.", "VASP then ran DD-RSH-CAM on two of the defect's structures and on the perfect cell, with the atoms held. Those are the states that were stable in r²SCAN or might become so, and the hybrid hasn't tested any other charge. The valence-band top is the perfect cell's highest level, moved by r²SCAN's step from its k-point to the true top, and the gap of 3.5 eV is DD-RSH-CAM's by our DFT code. DD-RSH-CAM's share of exact exchange falls from 100% at short range to 13% at long range, which is the inverse of the crystal's electronic permittivity, and is half way between at 0.3 Å. Where a band edge is made of d levels whose shell isn't full, DD-RSH-CAM's gap can be far too wide: by 1 to 3 eV in the monoxides from MnO to NiO (Liu et al., 2020, J. Phys.: Condens. Matter 32, 015502). In our tests it is 0.7 eV too wide in TiO₂, whose shell is empty, and in LiCoO₂, whose cobalt has no moment, it is 6.5 eV where HSE06 gives 4.2.", "As the Fermi level rises through the gap, the defect's charge goes from 0 to −1. (0/−1) lies 1.02 eV above the valence-band top and 2.45 eV below the conduction-band bottom. No positive state was found to be stable in the gap (but no starting structure put a second hole into the first one's distortion).", "Counting from the valence-band top, the study from r²SCAN's energies, in HSE06's gap of 3.0 eV, has (0/−1) at 0.40 eV. That puts (0/−1) 2.58 eV below HSE06's conduction-band bottom. That study's energy at a charge of 0 isn't plain r²SCAN's, whose self-interaction tends to spread a carrier. The trapped hole's energy is taken from its orbital, as calculated in the same structure without that carrier.", "At a charge of −1, it has 4 O at 1.91 to 2.03 Å and 2 N at 1.91 to 2.04 Å, where Ti had 2 N at 1.88 to 2.13 Å and 4 O at 1.96 to 2.12 Å. At a charge of 0, with one unpaired electron and 74% of the atoms' spin on one N, it has 4 O at 1.90 to 2.03 Å and 2 N at 1.93 to 2.01 Å, where Ti had 2 N at 1.88 to 2.13 Å and 4 O at 1.96 to 2.12 Å.", "At a charge of 0, DD-RSH-CAM leaves a force of 0.9 eV/Å, net of any in the perfect cell, on an atom, so that state might gain up to some tenths of an eV by relaxing. With self-interaction taken out, the study in r²SCAN traps a hole 0.40 eV from the valence-band top, at a charge of 0. Methods can differ by half an eV or more on such a carrier, even on one structure.", "The remaining notes are on the crystal's structure and ground state.", "Another structure of this formula, one from the Materials Project in space group Cm too but with its atoms arranged differently, lies 26 meV per atom below the crystal."]}, "run_times": {"this_property": ["Our DFT code, r²SCAN DFPT permittivity and Born charges with their ground state (16 atoms, 80 k-points, further k-points of its own for the field's response): 43 s on 16 vCPUs (Intel Xeon).", "Our DFT code, RPA@r²SCAN dielectric matrix at one q-point with its ground state (16 atoms, 4 k-points, 765 empty bands, 150 eV screening cutoff): 10 s on 16 vCPUs (AMD EPYC).", "Our DFT code, DD-RSH-CAM single point (16 atoms, 60 k-points): 2.0 min on 16 vCPUs (Intel Xeon).", "Our DFT code, DD-RSH-CAM's screened stand-in single point with band energies (16 atoms, 60 k-points, bands at 4 k-points): 2.7 min on 16 vCPUs (Intel Xeon).", "Our DFT code, r²SCAN single point (16 atoms, 48 k-points): 12 s on 4 vCPUs (AMD EPYC).", "Our DFT code, HSE06 single point with band energies (16 atoms, 60 k-points, bands at 4 k-points): 2.1 min on 16 vCPUs (AMD EPYC).", "Our DFT code, r²SCAN single point with band energies (16 atoms, 108 k-points, bands at 4 k-points): 21 s on 4 vCPUs (AMD EPYC).", "Our DFT code, r²SCAN DFPT Γ-point phonons, permittivity and Born charges with their ground state (16 atoms, 80 k-points, further k-points of its own for the field's response): 61 s on 16 vCPUs (AMD EPYC).", "pydefect, finite-size charge corrections, 19 runs: 2 to 3 s each on 4 vCPUs, summing to 43 s.", "Its runs, timed or not, include those on the perfect crystal, and the semilocal search for the defect's structures."]}}